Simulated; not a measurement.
{"formula": "Ba8As5H", "space_group": "I-4", "property": "band gap", "method": {"name": "HSE06, without phonons or spin–orbit coupling, but for the values that name the coupling", "program": "dft", "known_error": "In our tests on 150 semiconductors to which it gave 1 to 4 eV, HSE06 missed the measured gap by 0.3 eV on average, and was up to about 1 eV too narrow in ionic ones."}, "notes": ["HSE06's band edges were sought on its k-mesh, at points where the ground state's bands lie at or near their edges, and where its own levels pointed to a narrower gap. So a place that symmetry doesn't fix is usually taken from those bands, and is only rough.", "In our tests on 16 gaps under 4 eV, HSE06 with the coupling was 0.2 eV narrower than measured on average, and it can be 1 eV narrower in an ionic crystal.", "Coordinates of k are in the reciprocal axes of the conventional cell."], "structure": {"cell": {"a": 9.857, "c": 9.902}, "sites": [["Ba", "8g", 0.0698, 0.3143, 0.9339], ["Ba", "8g", 0.072, 0.1788, 0.3049], ["As", "2a", 0, 0, 0], ["As", "8g", 0.1278, 0.2469, 0.6224], ["H", "2c", 0, 0.5, 0.25]], "relaxed_in": "r²SCAN+rVV10", "starting_structure": "a calculated one from the Alexandria database"}, "values": {"band_gap_eV": 1.82, "gap_type": "indirect", "valence_top_at": "near k = (0.05, 0.23, 0)", "conduction_bottom_at": "near k = (0, 0, 0.11)", "least_direct_gap_eV": 1.85, "least_direct_gap_at": "near k = (0.03, 0.11, 0.04)", "band_gap_with_spin_orbit_eV": 1.76}, "ground_state": {"method": "r²SCAN+rVV10", "program": "dft", "energy_above_hull_meV_per_atom": 18, "band_gap_eV": 1.47, "magnetic_order": "none"}, "notes_on_the_results": {"notes": ["At their nearest, the two edges' k-points lie 0.17 Å⁻¹ apart.", "The gap with spin–orbit coupling is HSE06's, less the 0.06 eV that the coupling takes from the gap in r²SCAN on this structure."]}, "run_times": {"this_property": ["HSE06 single point with band energies (14 atoms, 32 k-points, bands at 3 k-points): 75 s on 16 vCPUs (Intel Xeon).", "r²SCAN single point, 2 runs (14 atoms): 12 s (3×3×3 k-mesh) and 27 s (96 k-points) on 4 vCPUs (Intel Xeon).", "r²SCAN single point with band energies, 2 runs (14 atoms, 3×3×3 k-mesh): 19 s (bands at 45 k-points) and 22 s (bands at 34 k-points) on 16 vCPUs (Intel Xeon).", "r²SCAN single point with band energies, 2 runs (14 atoms, 3×3×3 k-mesh): 26 s (bands at 13 k-points) and 38 s (bands at 15 k-points) on 4 vCPUs (Intel Xeon).", "r²SCAN+SOC single point with band energies (14 atoms, 3×3×3 k-mesh, with a search for the band edges over many further k-points): 70 s on 16 vCPUs (Intel Xeon).", "Together these used 56 vCPU-minutes.", "Of these, the runs added for a study of the band edges with spin–orbit coupling (methods run: r²SCAN, r²SCAN+SOC) used 36 vCPU-minutes.", "A calculation may also rest on runs that weren't added for it."]}}